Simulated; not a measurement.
{"formula": "FeVF6", "space_group": "R-3", "property": "magnetic ground state among collinear orders", "method": {"name": "r²SCAN+U (U = 2.5 eV on Fe and 1 eV on V)", "program": "dft", "known_error": "On oxides and halides with a U in our tests, it told rightly whether a magnet has a net moment or is an antiferromagnet in 158 of 184, missed measured ordered moments by 0.3 μB on average, and gave an order to 10 of 11 that really have none. Its competing phases and elements may have used any of our builds. Put on one zero, their energies agreed within 0.13 meV per atom in nine of ten, but about one magnetic run in fifty ended in another state."}, "notes": ["The moments are spins alone, and a site's is that within a sphere whose radius is about 0.4 of its atom's shortest bond.", "In our tests on five chlorides and bromides, the gap in r²SCAN with a U was up to 1.5 eV too narrow. We have tested no fluoride, whose gap may be several eV too narrow.", "With a U, an order of the d orbitals can distort a crystal far more than it really does."], "caution": "Some of these results are doubtful; see the notes after them.", "structure": {"cell": {"a": 5.074, "c": 13.466}, "sites": [["Fe", "3a", 0, 0, 0], ["V", "3b", 0, 0, 0.5], ["F", "18f", 0.0014, 0.3843, 0.25]], "relaxed_in": "r²SCAN+U (U = 2.5 eV on Fe and 1 eV on V)", "starting_structure": "a calculated one from the Open Quantum Materials Database"}, "values": {"magnetic_order": "ferrimagnetic", "kind_of_order_is_decided_in_this_method": true, "net_moment_μB_per_formula_unit": 3.0, "magnetisation_T": 0.35, "site_moments_μB": {"Fe": 4.08, "V": -1.48, "F": 0.07}, "list_of_orders_from_another_structure_or_filling": [{"order": "the ground state's order (spins opposed in all of the Fe–V pairs at 3.74 Å, all at 3.78 Å and none of the Fe–Fe pairs at 5.46 Å)", "energy_meV_per_magnetic_atom": -44}, {"order": "spins opposed in all of the Fe–V pairs at 3.74 Å, 3/4 at 3.78 Å and half of the Fe–Fe pairs at 5.46 Å", "energy_meV_per_magnetic_atom": -39}, {"order": "spins opposed in all of the Fe–V pairs at 3.74 Å, half at 3.78 Å and none of the Fe–Fe pairs at 5.46 Å", "energy_meV_per_magnetic_atom": -35}, {"order": "parallel spins", "energy_meV_per_magnetic_atom": 0}]}, "ground_state": {"method": "r²SCAN+U", "program": "dft", "energy_above_hull_meV_per_atom": 1}, "notes_on_the_results": {"notes": ["By their coarse meshes of k-points, the list's energies can be several meV off.", "The runs in the list of orders had another structure, spin state or filling of the orbitals than the ground state, so their energies don't measure the coupling of its spins.", "The crystal's relaxation began in space group Fm-3m with 8 atoms in the primitive cell, and didn't keep that symmetry.", "Spins are opposed in all of the Fe–V pairs at 3.69 Å and in none of the Fe–Fe pairs at 5.07 Å. The pairs that F bridges at over 140° are Fe–F–V at 3.69 Å (144 to 145°), all opposed.", "This is the lowest state found from 13 collinear starts. The list's distances and energies, per Fe or V atom, are from rougher runs with fewer k-points, on the structure to which parallel spins first relaxed. With the two compared states relaxed and with the full k-points, this state lies 58 meV per Fe or V atom below parallel spins. The list leaves out further states, from −34 up.", "Parallel spins gain 24 meV per Fe or V atom by a distortion that changes the crystal's symmetry, to which an opposed order led, and the comparison allows for that.", "The electrons with a U may settle in several states, and this is the lowest that a search found in this cell. The orbitals with a U have less symmetry than the starting structure, and the atoms were free to follow. A run that starts from free atoms' orbitals, with high parallel spins, ends instead in a metal. That lies 70 meV per atom above the lowest state that a search of the orbitals finds, with both on a starting guess that a learned potential had relaxed and DFT hadn't."]}}